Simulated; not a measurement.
{"formula": "Si", "space_group": "Cmcm", "property": "point defect", "of": {"defect": "Si vacancy", "site": ["Si", "8f", 0, 0.0287, 0.0906]}, "method": {"name": "DD-RSH-CAM supercell at one k-point, with the atoms held where r²SCAN left them after a search in PBEsol, and corrected for its size", "program": "VASP 6.6.1, with our DFT code for the band gap and the permittivities, and pydefect 0.10.1 for the correction", "known_error": "This sort of defect wasn't checked systematically, but donors' levels deeper than 0.1 eV were 0.4 eV from measured ones on average, and anion vacancies' 0.2 eV."}, "notes": ["In silicon so small a cell misses the pairing of the vacancy's bonds, so +1 comes out stable, which it isn't, and in r²SCAN the levels were 0.4 eV off."], "caution": "Some of these results are doubtful; see the notes after them.", "structure": {"cell": {"a": 3.83, "b": 10.719, "c": 12.685}, "sites": [["Si", "8f", 0, 0.0287, 0.0906], ["Si", "8f", 0, 0.2427, 0.0549], ["Si", "8f", 0, 0.4287, 0.1573]], "relaxed_in": "r²SCAN", "starting_structure": "a calculated one from the Materials Project"}, "values": {"host_band_gap_eV": 1.0, "stable_charges": [0, -1], "transition_levels": [{"charges": "0/-1", "above_valence_band_eV": 0.73, "below_conduction_band_eV": 0.26}]}, "ground_state": {"method": "r²SCAN", "program": "our DFT code", "energy_above_hull_meV_per_atom": 110, "magnetic_order": "none"}, "notes_on_the_results": {"notes": ["Charges from +2 to −4 were calculated, in a supercell of 60 atoms whose images lie 10.7 Å apart. There, at one mean-value k-point, away from Γ, VASP relaxed 24 defect structures with PBEsol, and then, with r²SCAN, the best at each charge that the defect held. A relaxation stops, often at its first step in the second functional, once it is predicted to gain under 4 meV more in the first or 8 meV in the second, and that gain is counted. One that runs out of steps may have up to 50 meV left. The size correction (after Kumagai and Oba) uses a static permittivity of 10.4 to 12.9 by axis. Of three sites it is on the one that is lowest at a charge of 0, by 0.18 and 0.33 eV in PBEsol. Its other charges were started only there, and on another site its levels may differ.", "VASP then ran DD-RSH-CAM on five of the defect's structures and on the perfect cell, with the atoms held. Those are the states that were stable in r²SCAN or might become so, and the hybrid hasn't tested any other charge. The valence-band top is the perfect cell's highest level, moved by r²SCAN's step from its k-point to the true top, and the gap of 1.0 eV is DD-RSH-CAM's by our DFT code. DD-RSH-CAM's share of exact exchange falls from 100% at short range to 9% at long range, which is the inverse of the crystal's electronic permittivity, and is half way between at 0.4 Å.", "As the Fermi level rises through the gap, the defect's charge goes from 0 to −1. (0/−1) lies 0.73 eV above the valence-band top and 0.26 eV below the conduction-band bottom. No positive state was found to be stable in the gap (though the crossing (+1/0) lies only 0.08 eV inside the valence band).", "Counting from the valence-band top, the study from r²SCAN's energies, in HSE06's gap of 1.0 eV, has (0/−1) at 0.71 eV. That puts (0/−1) 0.32 eV below HSE06's conduction-band bottom.", "At a charge of 0, its 4 nearest Si (at first 2.34 to 2.38 Å away) move by 0.1 to 0.3 Å inwards. At a charge of −1, with one unpaired electron and 53% of the atoms' spin on two Si, its 4 nearest Si (at first 2.34 to 2.38 Å away) move by 0.1 to 0.4 Å inwards.", "The remaining notes are on the crystal's structure and ground state.", "Another structure of this formula, a measured one (COD 4104917) in space group Fd-3m, lies 110 meV per atom below the crystal.", "At its size, the gap in r²SCAN is typically 20 to 40% too narrow, by our tests, and can be under half the real one."]}, "run_times": {"this_property": ["Our DFT code, r²SCAN DFPT permittivity and Born charges with their ground state (12 atoms, 180 k-points, 640-point k-mesh for the density and further k-points of its own for the field's response): 65 s on 16 vCPUs (AMD EPYC).", "Our DFT code, RPA@r²SCAN dielectric matrix at one q-point with its ground state (12 atoms, 3 k-points, 1,086 empty bands, 150 eV screening cutoff): 14 s on 16 vCPUs (AMD EPYC).", "Our DFT code, DD-RSH-CAM single point (12 atoms, 96 k-points): 45 s on 16 vCPUs (AMD EPYC).", "Our DFT code, DD-RSH-CAM's screened stand-in single point with band energies (12 atoms, 96 k-points, bands at 2 k-points): 88 s on 16 vCPUs (AMD EPYC).", "Our DFT code, r²SCAN single point (12 atoms, 40 k-points): 6 s on 4 vCPUs (AMD EPYC).", "Our DFT code, HSE06 single point with band energies (12 atoms, 96 k-points, bands at 2 k-points): 2.2 min on 16 vCPUs (AMD EPYC).", "Our DFT code, r²SCAN single point with band energies (12 atoms, 96 k-points, bands at 4 k-points): 9 s on 4 vCPUs (AMD EPYC).", "Our DFT code, r²SCAN DFPT Γ-point phonons, permittivity and Born charges with their ground state (12 atoms, 180 k-points, 640-point k-mesh for the density and further k-points of its own for the field's response): 2.1 min on 16 vCPUs (AMD EPYC).", "pydefect, finite-size charge corrections, 29 runs: 2 to 3 s each on 4 vCPUs, summing to 69 s.", "Its runs, timed or not, include those on the perfect crystal, and the semilocal search for the defect's structures."]}}